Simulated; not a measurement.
{"subject": "A step of wet etching: the Si–N bond of Si(CH₃)(NH₂)₂–NHSiH₃, attacked in water by F⁻ with NH₄⁺, with 3 further water molecules", "context": "The cluster is a free molecule that stands for one site of SiCN, with no lattice to hold it. The etchant is met in ammonium fluoride. Clusters and etchants are crossed systematically, so this needn't be a workable etch, and one step's rate isn't a film's etch rate.", "cluster_smiles": "C[Si:1](N)(N)[NH:2][SiH3]", "etchant_smiles": "[F-:3].[NH4+]", "numbered_atoms": "1 is the centre, 2 leaves it, and 3 or an atom like it attacks. Protons on N, O, S and halogens are free to move, so the names are of the starting forms.", "total_charge": 0, "method": {"search": "A learned potential (OrbMol-v2), with a correction for the solvent that we fitted to DFT, searched at random for the complexes, intermediates and saddles, with protons passing directly or by way of the other molecules. It kept only paths on which the named etchant breaks the named bond, though a water may bind the centre too, and which leave the cluster's other bonds whole. So an attack by another of the molecules, on another bond or on a capping group may be faster. Most of that search ran on a quicker network that we taught to copy the potential, which then refined the lowest. All structures are closed shells, so no path by way of radicals, or of the solid's own electrons and holes, was searched.", "structures_and_vibrations": "B3LYP-D4 in PySCF, in a C-PCM continuum of water with SMD's radii (but at least 2 Å for metals), then converged the lowest candidates, followed each saddle downhill to both its ends by relaxations in short steps, and gave the vibrations, by differences of its forces. Its basis is def2-SVP on H to F, and def2-TZVP on heavier atoms without the main groups' f functions, with diffuse functions on N, chalcogens and halogens. Every structure, vibration and energy here is from DFT or beyond. ", "energies": "Final energies are single points by PySCF, in the def2-TZVPD basis with density fitting, in SMD's continuum of water at 25 °C, with SMD18's radii for Br and I and at least 2 Å for each metal. Elements past Kr have def2's scalar-relativistic core potentials, and there is no other relativity, no spin–orbit coupling and no counterpoise correction. The second continuum is C-PCM, with 1.2 times the van der Waals radii (1.32 Å for H, and at least 2.4 Å for metals) and no surface tensions. The values in a vacuum are on the same structures. There most ions with two or more negative charges don't bind their last electrons, which only the basis holds in. CCSD(T) is a composite estimate of its basis limit in a vacuum, with ωB97M-V's solvation energy added: Hartree–Fock in quadruple zeta, MP2's correlation extrapolated from triple and quadruple zeta (both by PySCF), and Psi4's DLPNO-CCSD(T) less its local MP2 in triple zeta, with its normal cut-offs, but for a tight one on pairs and looser ones on triples. The bases are jun-cc-pV(n+d)Z for H, B to F and Al to Cl, cc-pwCVnZ for the d block, and aug-cc-pwCVnZ less its highest diffuse shell for the heavier p block, with core potentials from Cu on. The d block's outer cores and the heavier p block's d shells are correlated, and other cores are frozen. On 14 small reactions of ours, the local approximation was 0.014 eV (0.6% of their mean size) from canonical CCSD(T) on average, and at most 0.04 eV (3%), and bound every complex a little too weakly.", "charges_and_bond_orders": "Charges, Wiberg's bond orders (both in intrinsic atomic orbitals) and frontier levels are ωB97M-V's in SMD. Atoms are numbered by their lines in that point's own structure, and angles are in degrees.", "free_energies": "A free energy adds to each method's energy the zero-point and thermal terms of a rigid rotor and harmonic oscillator, with Grimme's free-rotor entropy for soft modes, at 1 mol/L. Each state is the lowest arrangement that was found for it, with no symmetry number or entropy of conformers, so values are for one bond. Changes of conformer and of hydrogen bonds, the moves of protons away from an intermediate's centre or within the reactants' and products' complexes, and a metal's uptake of water are all taken to be fast.", "barriers_and_rates": "The barrier is the largest rise in free energy along the path, from the separate reactants, their complex, or any intermediate that is reached before that rise's top. B3LYP-D4, with estimated thermal terms, judges which minima off the path are so reached. But where such a minimum seemed deep enough to raise the barrier, and its way in lay within about 30 kJ/mol of that top, ωB97M-V at 25 °C settles it for all methods. Every method's barrier is along the path that is lowest by ωB97M-V, which needn't be its own lowest. Rates are Eyring's, with no tunnelling or recrossing. The continuum is that of pure water at 25 °C at every temperature, which is a rough stand-in for a hot or concentrated bath, and its own entropy is counted in the energy. Bringing molecules together costs a gas's entropy here, so a barrier from the separate reactants probably grows too fast with temperature, by roughly 15 kJ/mol in 100 K, and these rates give no reliable activation energy."}, "known_errors": "These calculations missed their check against measurements, in every method. On 31 measured rates of molecules in water, ωB97M-V's barriers are 13 kJ/mol (17%) off on average, which is over a hundredfold in rate. It orders 49 of 53 clearly different pairs of molecules' rates rightly, but its differences are about as far off as the measured ones are large. Against 19 etch rates of Si, Ge and their compounds, each taken as one site's barrier, it's 27 kJ/mol (30%) off, and orders only 16 of 21 clear pairs rightly, so it doesn't predict selectivities. Its 22 activation energies are 30 kJ/mol (51%) too low on average. No molecule tested an oxidation, fluoride's attack on Si, or any bond of Si or Ge but Si–O, and nothing tested HfO₂, ZrO₂, a low-k film or any III–V compound but AlN. For Si–N bonds, ωB97M-V's barriers are 38 kJ/mol (40%) too low on average against six etch rates of silicon nitride, and they wrongly make it faster than silica in dilute HF. In our own tests, three new searches in place of the one, with an earlier and less thorough way of following them up, moved 102 barriers by 4 kJ/mol (6%) on average, 13 of them by over 10, and by at most 26. Converging and vibrating the structures again in a triple-zeta basis on every atom moved 21 smaller cases' barriers by 1.2 kJ/mol (1.4%) on average, and by at most 4. The forces leave out the grid's response. Adding it, on a finer grid, moved 34 structures' free energies by 0.3 kJ/mol on average (0.4% of a typical barrier), and by at most 3.", "separate_reactants": {"about": "The zero of every level is the cluster alone at 1 mol/L, and the etchant together with its waters at 1 mol/L, each in the continuum. That leaves out the coming together of F⁻ and NH₄⁺ from a dilute bath, whose free energy is −6 kJ/mol by ωB97M-V at 1 mol/L, from three waters round each. The etchant's waters are arranged as in a further search, for forms with fewer hydrogen bonds, whose softer vibrations lower the free energy. ", "cluster": {"centre": "Si2", "centre's_charge": 1.68, "centre's_neighbours": [{"atoms": "Si2–N5", "group": "NH(Si), which leaves", "length_ang": 1.739, "bond_order": 0.75, "charge": -1.2, "hydrogen_bonds_accepted": 0}, {"atoms": "Si2–C1", "group": "CH₃", "length_ang": 1.864, "bond_order": 0.79, "charge": -0.93, "angle_from_the_leaving_atom": 107}, {"atoms": "Si2–N3", "group": "NH₂", "length_ang": 1.724, "bond_order": 0.81, "charge": -1.04, "hydrogen_bonds_accepted": 0, "angle_from_the_leaving_atom": 103}, {"atoms": "Si2–N4", "group": "NH₂", "length_ang": 1.727, "bond_order": 0.82, "charge": -1.05, "hydrogen_bonds_accepted": 0, "angle_from_the_leaving_atom": 118}], "highest_filled_eV": -9.227, "lowest_empty_eV": 0.889}, "etchant_with_its_waters": {"molecules": "F⁻ + NH₄⁺ + 3 H₂O", "highest_filled_eV": -11.274, "imaginary_modes_counted_as_real_per_cm": ["50i", "33i", "23i", "15i"]}}, "mechanism": "associative: the centre takes a new group, and the bond breaks afterwards", "lowest_path_found": [{"point": "the reactants' complex", "molecules": "Si₂CH₁₁N₃ + F⁻ + NH₄⁺ + 3 H₂O", "free_energy_at_25_C_kJ_per_mol": {"ωB97M-V": 29.9, "PBE0-D3(BJ)": 17.8, "r²SCAN-D4": 21.1, "LC-ωPBE-D3(BJ)": 29.9, "ωB97M-V in C-PCM": 29.6}, "energy_without_thermal_terms_by_ωB97M-V_kJ_per_mol": -47.9, "centre": "Si2", "centre's_charge": 1.69, "centre's_neighbours": [{"atoms": "Si2–N5", "group": "NH(Si), which leaves", "length_ang": 1.72, "bond_order": 0.81, "charge": -1.2, "hydrogen_bonds_accepted": 0}, {"atoms": "Si2–C1", "group": "CH₃", "length_ang": 1.863, "bond_order": 0.8, "charge": -0.93, "angle_from_the_leaving_atom": 108}, {"atoms": "Si2–N3", "group": "NH₂", "length_ang": 1.747, "bond_order": 0.76, "charge": -1.02, "hydrogen_bonds_accepted": 1, "angle_from_the_leaving_atom": 109}, {"atoms": "Si2–N4", "group": "NH₂", "length_ang": 1.745, "bond_order": 0.77, "charge": -1.01, "hydrogen_bonds_accepted": 1, "angle_from_the_leaving_atom": 110}]}, {"point": "saddle 1", "what": "Between the two ends of its descents, Si2–F7 forms.", "unstable_mode_per_cm": "114i", "that_mode_mostly_changes": ["Si2–F7"], "free_energy_at_25_C_kJ_per_mol": {"ωB97M-V": 50.3, "PBE0-D3(BJ)": 52.3, "r²SCAN-D4": 47.2, "LC-ωPBE-D3(BJ)": 56.3, "ωB97M-V in C-PCM": 53.8}, "energy_without_thermal_terms_by_ωB97M-V_kJ_per_mol": -28.8, "centre": "Si2", "centre's_charge": 1.67, "centre's_neighbours": [{"atoms": "Si2–N5", "group": "NH(Si), which leaves", "length_ang": 1.716, "bond_order": 0.83, "charge": -1.16, "hydrogen_bonds_accepted": 0}, {"atoms": "Si2–C1", "group": "CH₃", "length_ang": 1.876, "bond_order": 0.8, "charge": -0.92, "angle_from_the_leaving_atom": 104}, {"atoms": "Si2–N3", "group": "NH₂", "length_ang": 1.733, "bond_order": 0.81, "charge": -0.99, "hydrogen_bonds_accepted": 1, "angle_from_the_leaving_atom": 125}, {"atoms": "Si2–N4", "group": "NH₃", "length_ang": 1.852, "bond_order": 0.56, "charge": -0.78, "hydrogen_bonds_accepted": 0, "angle_from_the_leaving_atom": 112}, {"atoms": "Si2–F7", "group": "F", "length_ang": 2.269, "bond_order": 0.17, "charge": -0.66, "hydrogen_bonds_accepted": 2, "angle_from_the_leaving_atom": 77}], "other_imaginary_modes_counted_as_real_per_cm": ["16i"]}, {"point": "intermediate 1", "what": "an adduct", "molecules": "Si₂CH₁₂N₃F + NH₃ + 3 H₂O", "free_energy_at_25_C_kJ_per_mol": {"ωB97M-V": 2.7, "PBE0-D3(BJ)": 3.3, "r²SCAN-D4": 0.5, "LC-ωPBE-D3(BJ)": 8.4, "ωB97M-V in C-PCM": -0.9}, "energy_without_thermal_terms_by_ωB97M-V_kJ_per_mol": -75.8, "centre": "Si2", "centre's_charge": 1.71, "centre's_neighbours": [{"atoms": "Si2–N5", "group": "NH(Si), which leaves", "length_ang": 1.744, "bond_order": 0.76, "charge": -1.17, "hydrogen_bonds_accepted": 0}, {"atoms": "Si2–C1", "group": "CH₃", "length_ang": 1.879, "bond_order": 0.78, "charge": -0.92, "angle_from_the_leaving_atom": 120}, {"atoms": "Si2–N3", "group": "NH₃", "length_ang": 2.049, "bond_order": 0.39, "charge": -0.77, "hydrogen_bonds_accepted": 0, "angle_from_the_leaving_atom": 88}, {"atoms": "Si2–N4", "group": "NH₂", "length_ang": 1.762, "bond_order": 0.74, "charge": -1.0, "hydrogen_bonds_accepted": 1, "angle_from_the_leaving_atom": 120}, {"atoms": "Si2–F7", "group": "F", "length_ang": 1.741, "bond_order": 0.46, "charge": -0.65, "hydrogen_bonds_accepted": 0, "angle_from_the_leaving_atom": 90}]}, {"point": "saddle 2", "what": "Between the two ends of its descents, H26 moves from O10 to N8 and H29 moves from N4 to O10.", "unstable_mode_per_cm": "938i", "that_mode_mostly_changes": ["N4–H29", "O10–H29"], "free_energy_at_25_C_kJ_per_mol": {"ωB97M-V": 63.8, "PBE0-D3(BJ)": 54.6, "r²SCAN-D4": 46.2, "LC-ωPBE-D3(BJ)": 66.2, "ωB97M-V in C-PCM": 61.4}, "energy_without_thermal_terms_by_ωB97M-V_kJ_per_mol": -16.1, "note": "By ωB97M-V, with the thermal terms, it lies under a neighbouring minimum, and so is no barrier from that side.", "centre": "Si2", "centre's_charge": 1.68, "centre's_neighbours": [{"atoms": "Si2–N5", "group": "NH(Si), which leaves", "length_ang": 1.754, "bond_order": 0.76, "charge": -1.17, "hydrogen_bonds_accepted": 0}, {"atoms": "Si2–C1", "group": "CH₃", "length_ang": 1.886, "bond_order": 0.77, "charge": -0.91, "angle_from_the_leaving_atom": 119}, {"atoms": "Si2–N3", "group": "NH₂", "length_ang": 1.775, "bond_order": 0.72, "charge": -0.98, "hydrogen_bonds_accepted": 1, "angle_from_the_leaving_atom": 122}, {"atoms": "Si2–N4", "group": "NH₂", "length_ang": 1.889, "bond_order": 0.55, "charge": -0.9, "hydrogen_bonds_accepted": 1, "angle_from_the_leaving_atom": 94}, {"atoms": "Si2–F7", "group": "F", "length_ang": 1.859, "bond_order": 0.36, "charge": -0.64, "hydrogen_bonds_accepted": 1, "angle_from_the_leaving_atom": 85}], "other_changing_bonds": [{"atoms": "N4–H29", "length_ang": 1.339, "bond_order": 0.41}, {"atoms": "N8–H26", "length_ang": 1.081, "bond_order": 0.7}, {"atoms": "O10–H29", "length_ang": 1.184, "bond_order": 0.46}]}, {"point": "intermediate 2", "what": "an adduct", "molecules": "Si₂CH₁₁N₃F⁻ + NH₄⁺ + 3 H₂O", "free_energy_at_25_C_kJ_per_mol": {"ωB97M-V": 66.0, "PBE0-D3(BJ)": 62.0, "r²SCAN-D4": 55.5, "LC-ωPBE-D3(BJ)": 71.2, "ωB97M-V in C-PCM": 60.8}, "energy_without_thermal_terms_by_ωB97M-V_kJ_per_mol": -22.2, "centre": "Si2", "centre's_charge": 1.68, "centre's_neighbours": [{"atoms": "Si2–N5", "group": "NH(Si), which leaves", "length_ang": 1.754, "bond_order": 0.75, "charge": -1.17, "hydrogen_bonds_accepted": 0}, {"atoms": "Si2–C1", "group": "CH₃", "length_ang": 1.89, "bond_order": 0.76, "charge": -0.91, "angle_from_the_leaving_atom": 118}, {"atoms": "Si2–N3", "group": "NH₂", "length_ang": 1.771, "bond_order": 0.73, "charge": -0.99, "hydrogen_bonds_accepted": 1, "angle_from_the_leaving_atom": 122}, {"atoms": "Si2–N4", "group": "NH₂", "length_ang": 1.85, "bond_order": 0.61, "charge": -0.98, "hydrogen_bonds_accepted": 1, "angle_from_the_leaving_atom": 93}, {"atoms": "Si2–F7", "group": "F", "length_ang": 1.931, "bond_order": 0.32, "charge": -0.65, "hydrogen_bonds_accepted": 1, "angle_from_the_leaving_atom": 84}]}, {"point": "saddle 3", "what": "Between the two ends of its descents, H24 moves from N8 to N5.", "unstable_mode_per_cm": "1107i", "that_mode_mostly_changes": ["N5–H24", "N8–H24"], "free_energy_at_25_C_kJ_per_mol": {"ωB97M-V": 67.7, "PBE0-D3(BJ)": 57.1, "r²SCAN-D4": 52.8, "LC-ωPBE-D3(BJ)": 67.1, "ωB97M-V in C-PCM": 70.3}, "energy_without_thermal_terms_by_ωB97M-V_kJ_per_mol": -9.3, "centre": "Si2", "centre's_charge": 1.67, "centre's_neighbours": [{"atoms": "Si2–N5", "group": "NH(Si), which leaves", "length_ang": 1.956, "bond_order": 0.48, "charge": -1.07, "hydrogen_bonds_accepted": 1}, {"atoms": "Si2–C1", "group": "CH₃", "length_ang": 1.885, "bond_order": 0.78, "charge": -0.9, "angle_from_the_leaving_atom": 93}, {"atoms": "Si2–N3", "group": "NH₂", "length_ang": 1.764, "bond_order": 0.74, "charge": -0.99, "hydrogen_bonds_accepted": 1, "angle_from_the_leaving_atom": 92}, {"atoms": "Si2–N4", "group": "NH₂", "length_ang": 1.763, "bond_order": 0.75, "charge": -0.98, "hydrogen_bonds_accepted": 1, "angle_from_the_leaving_atom": 90}, {"atoms": "Si2–F7", "group": "F", "length_ang": 1.807, "bond_order": 0.41, "charge": -0.65, "hydrogen_bonds_accepted": 1, "angle_from_the_leaving_atom": 177}], "other_changing_bonds": [{"atoms": "N5–H24", "length_ang": 1.343, "bond_order": 0.4}, {"atoms": "N8–H24", "length_ang": 1.272, "bond_order": 0.47}]}, {"point": "intermediate 3", "what": "an adduct", "molecules": "Si₂CH₁₂N₃F + NH₃ + 3 H₂O", "free_energy_at_25_C_kJ_per_mol": {"ωB97M-V": 38.0, "PBE0-D3(BJ)": 36.2, "r²SCAN-D4": 35.7, "LC-ωPBE-D3(BJ)": 45.2, "ωB97M-V in C-PCM": 38.0}, "energy_without_thermal_terms_by_ωB97M-V_kJ_per_mol": -44.3, "centre": "Si2", "centre's_charge": 1.72, "centre's_neighbours": [{"atoms": "Si2–N5", "group": "NH₂(Si), which leaves", "length_ang": 2.189, "bond_order": 0.31, "charge": -0.96, "hydrogen_bonds_accepted": 0}, {"atoms": "Si2–C1", "group": "CH₃", "length_ang": 1.875, "bond_order": 0.78, "charge": -0.92, "angle_from_the_leaving_atom": 89}, {"atoms": "Si2–N3", "group": "NH₂", "length_ang": 1.748, "bond_order": 0.77, "charge": -0.99, "hydrogen_bonds_accepted": 1, "angle_from_the_leaving_atom": 87}, {"atoms": "Si2–N4", "group": "NH₂", "length_ang": 1.759, "bond_order": 0.75, "charge": -0.99, "hydrogen_bonds_accepted": 1, "angle_from_the_leaving_atom": 85}, {"atoms": "Si2–F7", "group": "F", "length_ang": 1.715, "bond_order": 0.49, "charge": -0.66, "hydrogen_bonds_accepted": 0, "angle_from_the_leaving_atom": 175}]}, {"point": "saddle 4", "what": "Between the two ends of its descents, Si2–N5 breaks.", "unstable_mode_per_cm": "98i", "that_mode_mostly_changes": ["Si2–N5"], "free_energy_at_25_C_kJ_per_mol": {"ωB97M-V": 40.9, "PBE0-D3(BJ)": 42.3, "r²SCAN-D4": 39.1, "LC-ωPBE-D3(BJ)": 52.2, "ωB97M-V in C-PCM": 40.4}, "energy_without_thermal_terms_by_ωB97M-V_kJ_per_mol": -43.8, "centre": "Si2", "centre's_charge": 1.75, "centre's_neighbours": [{"atoms": "Si2–N5", "group": "NH₂(Si), which leaves", "length_ang": 2.505, "bond_order": 0.18, "charge": -0.98, "hydrogen_bonds_accepted": 0}, {"atoms": "Si2–C1", "group": "CH₃", "length_ang": 1.865, "bond_order": 0.8, "charge": -0.92, "angle_from_the_leaving_atom": 82}, {"atoms": "Si2–N3", "group": "NH₂", "length_ang": 1.738, "bond_order": 0.78, "charge": -1.0, "hydrogen_bonds_accepted": 1, "angle_from_the_leaving_atom": 82}, {"atoms": "Si2–N4", "group": "NH₂", "length_ang": 1.74, "bond_order": 0.78, "charge": -1.0, "hydrogen_bonds_accepted": 1, "angle_from_the_leaving_atom": 83}, {"atoms": "Si2–F7", "group": "F", "length_ang": 1.686, "bond_order": 0.53, "charge": -0.61, "hydrogen_bonds_accepted": 1, "angle_from_the_leaving_atom": 177}]}, {"point": "the products' complex", "molecules": "SiCH₉N₂OF + SiH₅N + NH₃ + 2 H₂O", "free_energy_at_25_C_kJ_per_mol": {"ωB97M-V": -22.1, "PBE0-D3(BJ)": -18.6, "r²SCAN-D4": -25.3, "LC-ωPBE-D3(BJ)": -14.0, "ωB97M-V in C-PCM": -24.0}, "energy_without_thermal_terms_by_ωB97M-V_kJ_per_mol": -106.6, "centre": "Si2", "centre's_charge": 1.75, "centre's_neighbours": [{"atoms": "Si2–N5", "group": "NH₂(Si), which leaves", "length_ang": 4.049, "bond_order": 0, "charge": -1.02, "hydrogen_bonds_accepted": 1}, {"atoms": "Si2–C1", "group": "CH₃", "length_ang": 1.876, "bond_order": 0.77, "charge": -0.93}, {"atoms": "Si2–N3", "group": "NH₂", "length_ang": 1.745, "bond_order": 0.77, "charge": -1.01, "hydrogen_bonds_accepted": 1}, {"atoms": "Si2–N4", "group": "NH₃", "length_ang": 2.002, "bond_order": 0.41, "charge": -0.77, "hydrogen_bonds_accepted": 0}, {"atoms": "Si2–F7", "group": "F", "length_ang": 1.759, "bond_order": 0.46, "charge": -0.64, "hydrogen_bonds_accepted": 1}, {"atoms": "Si2–O11", "group": "OH", "length_ang": 1.686, "bond_order": 0.71, "charge": -0.92, "hydrogen_bonds_accepted": 0}]}], "barrier": {"at_25_C_kJ_per_mol": {"ωB97M-V": 67.7, "PBE0-D3(BJ)": 62.0, "r²SCAN-D4": 55.5, "LC-ωPBE-D3(BJ)": 71.2, "ωB97M-V in C-PCM": 71.2}, "range_over_the_methods_kJ_per_mol": 15.7, "that_range_as_percent_of_ωB97M-V's_barrier": 23, "by_ωB97M-V_it_runs": "from the separate reactants to saddle 3", "its_parts_by_ωB97M-V_kJ_per_mol": {"energy_in_a_vacuum": -66.6, "the_continuum": 57.3, "zero_point_energy": 9.8, "thermal_enthalpy": -8.6, "minus_T_times_entropy": 75.7}, "the_same_rise_by_the_structures'_B3LYP-D4_kJ_per_mol": 79.6}, "rates": [{"celsius": 25, "barrier_by_ωB97M-V_kJ_per_mol": 67.7, "log10_of_the_rate_per_second_with_1_mol_per_L_of_etchant_with_its_parts_together": {"ωB97M-V": 0.9, "PBE0-D3(BJ)": 1.9, "r²SCAN-D4": 3.1, "LC-ωPBE-D3(BJ)": 0.3, "ωB97M-V in C-PCM": 0.3}}, {"celsius": 80, "barrier_by_ωB97M-V_kJ_per_mol": 80.9, "log10_of_the_rate_per_second_with_1_mol_per_L_of_etchant_with_its_parts_together": {"ωB97M-V": 0.9, "PBE0-D3(BJ)": 1.7, "r²SCAN-D4": 2.7, "LC-ωPBE-D3(BJ)": 0.3, "ωB97M-V in C-PCM": 0.5}}], "another_path": {"mechanism": "associative: the centre takes a new group, and the bond breaks afterwards", "points": ["the reactants' complex", {"point": "saddle 5", "what": "Between the two ends of its descents, Si2–O10 forms and H16 moves from F7 to N3.", "unstable_mode_per_cm": "54i", "that_mode_mostly_changes": ["Si2–O10"], "free_energy_at_25_C_kJ_per_mol": {"ωB97M-V": 84.3, "PBE0-D3(BJ)": 81.8, "r²SCAN-D4": 81.8, "LC-ωPBE-D3(BJ)": 86.4, "ωB97M-V in C-PCM": 77.6}, "energy_without_thermal_terms_by_ωB97M-V_kJ_per_mol": 8.2, "centre": "Si2", "centre's_charge": 1.67, "centre's_neighbours": [{"atoms": "Si2–N5", "group": "NH(Si), which leaves", "length_ang": 1.715, "bond_order": 0.82, "charge": -1.19, "hydrogen_bonds_accepted": 0}, {"atoms": "Si2–C1", "group": "CH₃", "length_ang": 1.852, "bond_order": 0.84, "charge": -0.9, "angle_from_the_leaving_atom": 116}, {"atoms": "Si2–N3", "group": "NH₃", "length_ang": 1.856, "bond_order": 0.58, "charge": -0.81, "hydrogen_bonds_accepted": 0, "angle_from_the_leaving_atom": 98}, {"atoms": "Si2–N4", "group": "NH₂", "length_ang": 1.739, "bond_order": 0.79, "charge": -1.0, "hydrogen_bonds_accepted": 1, "angle_from_the_leaving_atom": 120}, {"atoms": "Si2–O10", "group": "OH₂", "length_ang": 2.646, "bond_order": 0.11, "charge": -0.8, "hydrogen_bonds_accepted": 0, "angle_from_the_leaving_atom": 82}], "other_changing_bonds": [{"atoms": "N3–H16", "length_ang": 1.105, "bond_order": 0.65}, {"atoms": "F7–H16", "length_ang": 1.423, "bond_order": 0.2}]}, {"point": "intermediate 4", "what": "an adduct", "molecules": "Si₂CH₁₄N₃O⁺ + F⁻ + NH₃ + 2 H₂O", "free_energy_at_25_C_kJ_per_mol": {"ωB97M-V": 62.7, "PBE0-D3(BJ)": 62.7, "r²SCAN-D4": 58.6, "LC-ωPBE-D3(BJ)": 63.4, "ωB97M-V in C-PCM": 57.4}, "energy_without_thermal_terms_by_ωB97M-V_kJ_per_mol": -12.7, "centre": "Si2", "centre's_charge": 1.64, "centre's_neighbours": [{"atoms": "Si2–N5", "group": "NH(Si), which leaves", "length_ang": 1.745, "bond_order": 0.74, "charge": -1.19, "hydrogen_bonds_accepted": 0}, {"atoms": "Si2–C1", "group": "CH₃", "length_ang": 1.876, "bond_order": 0.79, "charge": -0.91, "angle_from_the_leaving_atom": 117}, {"atoms": "Si2–N3", "group": "NH₃", "length_ang": 1.981, "bond_order": 0.45, "charge": -0.78, "hydrogen_bonds_accepted": 0, "angle_from_the_leaving_atom": 89}, {"atoms": "Si2–N4", "group": "NH₂", "length_ang": 1.73, "bond_order": 0.82, "charge": -1.03, "hydrogen_bonds_accepted": 0, "angle_from_the_leaving_atom": 124}, {"atoms": "Si2–O10", "group": "OH₂", "length_ang": 1.94, "bond_order": 0.38, "charge": -0.73, "hydrogen_bonds_accepted": 0, "angle_from_the_leaving_atom": 88}], "imaginary_modes_counted_as_real_per_cm": ["41i"]}, {"point": "saddle 6", "what": "Between the two ends of its descents, H28 moves from O10 to N8.", "unstable_mode_per_cm": "454i", "that_mode_mostly_changes": ["N8–H28", "O10–H28"], "free_energy_at_25_C_kJ_per_mol": {"ωB97M-V": 61.2, "PBE0-D3(BJ)": 58.8, "r²SCAN-D4": 53.3, "LC-ωPBE-D3(BJ)": 60.2, "ωB97M-V in C-PCM": 55.4}, "energy_without_thermal_terms_by_ωB97M-V_kJ_per_mol": -11.1, "note": "By ωB97M-V, with the thermal terms, it lies under a neighbouring minimum, and so is no barrier from that side.", "centre": "Si2", "centre's_charge": 1.64, "centre's_neighbours": [{"atoms": "Si2–N5", "group": "NH(Si), which leaves", "length_ang": 1.75, "bond_order": 0.74, "charge": -1.19, "hydrogen_bonds_accepted": 0}, {"atoms": "Si2–C1", "group": "CH₃", "length_ang": 1.879, "bond_order": 0.78, "charge": -0.91, "angle_from_the_leaving_atom": 117}, {"atoms": "Si2–N3", "group": "NH₃", "length_ang": 2.008, "bond_order": 0.43, "charge": -0.78, "hydrogen_bonds_accepted": 0, "angle_from_the_leaving_atom": 88}, {"atoms": "Si2–N4", "group": "NH₂", "length_ang": 1.732, "bond_order": 0.82, "charge": -1.03, "hydrogen_bonds_accepted": 0, "angle_from_the_leaving_atom": 124}, {"atoms": "Si2–O10", "group": "OH₂", "length_ang": 1.887, "bond_order": 0.42, "charge": -0.76, "hydrogen_bonds_accepted": 0, "angle_from_the_leaving_atom": 88}], "other_changing_bonds": [{"atoms": "N8–H28", "length_ang": 1.39, "bond_order": 0.35}, {"atoms": "O10–H28", "length_ang": 1.139, "bond_order": 0.5}]}, {"point": "intermediate 5", "what": "an adduct", "molecules": "Si₂CH₁₃N₃O + F⁻ + NH₄⁺ + 2 H₂O", "free_energy_at_25_C_kJ_per_mol": {"ωB97M-V": 31.6, "PBE0-D3(BJ)": 27.0, "r²SCAN-D4": 25.5, "LC-ωPBE-D3(BJ)": 32.4, "ωB97M-V in C-PCM": 27.7}, "energy_without_thermal_terms_by_ωB97M-V_kJ_per_mol": -59.2, "centre": "Si2", "centre's_charge": 1.67, "centre's_neighbours": [{"atoms": "Si2–N5", "group": "NH(Si), which leaves", "length_ang": 1.752, "bond_order": 0.74, "charge": -1.18, "hydrogen_bonds_accepted": 0}, {"atoms": "Si2–C1", "group": "CH₃", "length_ang": 1.885, "bond_order": 0.78, "charge": -0.91, "angle_from_the_leaving_atom": 119}, {"atoms": "Si2–N3", "group": "NH₃", "length_ang": 2.137, "bond_order": 0.35, "charge": -0.79, "hydrogen_bonds_accepted": 0, "angle_from_the_leaving_atom": 85}, {"atoms": "Si2–N4", "group": "NH₂", "length_ang": 1.761, "bond_order": 0.74, "charge": -1.01, "hydrogen_bonds_accepted": 1, "angle_from_the_leaving_atom": 118}, {"atoms": "Si2–O10", "group": "OH", "length_ang": 1.761, "bond_order": 0.57, "charge": -0.94, "hydrogen_bonds_accepted": 0, "angle_from_the_leaving_atom": 93}]}, {"point": "saddle 7", "what": "Between the two ends of its descents, H25 moves from N8 to N4.", "unstable_mode_per_cm": "1103i", "that_mode_mostly_changes": ["N8–H25", "N4–H25"], "free_energy_at_25_C_kJ_per_mol": {"ωB97M-V": 43.5, "PBE0-D3(BJ)": 32.6, "r²SCAN-D4": 28.7, "LC-ωPBE-D3(BJ)": 41.0, "ωB97M-V in C-PCM": 38.7}, "energy_without_thermal_terms_by_ωB97M-V_kJ_per_mol": -38.2, "centre": "Si2", "centre's_charge": 1.68, "centre's_neighbours": [{"atoms": "Si2–N5", "group": "NH(Si), which leaves", "length_ang": 1.743, "bond_order": 0.77, "charge": -1.17, "hydrogen_bonds_accepted": 0}, {"atoms": "Si2–C1", "group": "CH₃", "length_ang": 1.88, "bond_order": 0.8, "charge": -0.9, "angle_from_the_leaving_atom": 122}, {"atoms": "Si2–N3", "group": "NH₃", "length_ang": 2.094, "bond_order": 0.37, "charge": -0.78, "hydrogen_bonds_accepted": 0, "angle_from_the_leaving_atom": 86}, {"atoms": "Si2–N4", "group": "NH₃", "length_ang": 1.809, "bond_order": 0.64, "charge": -0.89, "hydrogen_bonds_accepted": 0, "angle_from_the_leaving_atom": 117}, {"atoms": "Si2–O10", "group": "OH", "length_ang": 1.758, "bond_order": 0.58, "charge": -0.94, "hydrogen_bonds_accepted": 0, "angle_from_the_leaving_atom": 93}], "other_changing_bonds": [{"atoms": "N4–H25", "length_ang": 1.291, "bond_order": 0.44}, {"atoms": "N8–H25", "length_ang": 1.314, "bond_order": 0.43}]}, {"point": "intermediate 6", "what": "an adduct", "molecules": "Si₂CH₁₄N₃O⁺ + F⁻ + NH₃ + 2 H₂O", "free_energy_at_25_C_kJ_per_mol": {"ωB97M-V": 8.2, "PBE0-D3(BJ)": 6.3, "r²SCAN-D4": 3.9, "LC-ωPBE-D3(BJ)": 9.6, "ωB97M-V in C-PCM": 5.1}, "energy_without_thermal_terms_by_ωB97M-V_kJ_per_mol": -76.8, "centre": "Si2", "centre's_charge": 1.68, "centre's_neighbours": [{"atoms": "Si2–N5", "group": "NH(Si), which leaves", "length_ang": 1.737, "bond_order": 0.8, "charge": -1.17, "hydrogen_bonds_accepted": 0}, {"atoms": "Si2–C1", "group": "CH₃", "length_ang": 1.881, "bond_order": 0.78, "charge": -0.91, "angle_from_the_leaving_atom": 122}, {"atoms": "Si2–N3", "group": "NH₃", "length_ang": 2.051, "bond_order": 0.39, "charge": -0.77, "hydrogen_bonds_accepted": 0, "angle_from_the_leaving_atom": 89}, {"atoms": "Si2–N4", "group": "NH₃", "length_ang": 1.969, "bond_order": 0.45, "charge": -0.78, "hydrogen_bonds_accepted": 0, "angle_from_the_leaving_atom": 93}, {"atoms": "Si2–O10", "group": "OH", "length_ang": 1.667, "bond_order": 0.73, "charge": -0.96, "hydrogen_bonds_accepted": 0, "angle_from_the_leaving_atom": 116}]}, {"point": "saddle 8", "what": "Between the two ends of its descents, Si2–F7 forms.", "unstable_mode_per_cm": "119i", "that_mode_mostly_changes": ["Si2–F7"], "free_energy_at_25_C_kJ_per_mol": {"ωB97M-V": 38.0, "PBE0-D3(BJ)": 43.9, "r²SCAN-D4": 37.2, "LC-ωPBE-D3(BJ)": 43.8, "ωB97M-V in C-PCM": 35.6}, "energy_without_thermal_terms_by_ωB97M-V_kJ_per_mol": -41.2, "centre": "Si2", "centre's_charge": 1.67, "centre's_neighbours": [{"atoms": "Si2–N5", "group": "NH(Si), which leaves", "length_ang": 1.757, "bond_order": 0.71, "charge": -1.19, "hydrogen_bonds_accepted": 0}, {"atoms": "Si2–C1", "group": "CH₃", "length_ang": 1.898, "bond_order": 0.79, "charge": -0.88, "angle_from_the_leaving_atom": 106}, {"atoms": "Si2–N3", "group": "NH₃", "length_ang": 2.031, "bond_order": 0.4, "charge": -0.75, "hydrogen_bonds_accepted": 0, "angle_from_the_leaving_atom": 95}, {"atoms": "Si2–N4", "group": "NH₃", "length_ang": 1.973, "bond_order": 0.45, "charge": -0.76, "hydrogen_bonds_accepted": 0, "angle_from_the_leaving_atom": 96}, {"atoms": "Si2–F7", "group": "F", "length_ang": 2.378, "bond_order": 0.16, "charge": -0.67, "hydrogen_bonds_accepted": 2, "angle_from_the_leaving_atom": 173}, {"atoms": "Si2–O10", "group": "OH", "length_ang": 1.708, "bond_order": 0.66, "charge": -0.93, "hydrogen_bonds_accepted": 0, "angle_from_the_leaving_atom": 97}]}, {"point": "intermediate 7", "what": "an adduct", "molecules": "Si₂CH₁₄N₃OF + NH₃ + 2 H₂O", "free_energy_at_25_C_kJ_per_mol": {"ωB97M-V": 8.6, "PBE0-D3(BJ)": 15.6, "r²SCAN-D4": 6.5, "LC-ωPBE-D3(BJ)": 15.7, "ωB97M-V in C-PCM": 7.3}, "energy_without_thermal_terms_by_ωB97M-V_kJ_per_mol": -82.0, "centre": "Si2", "centre's_charge": 1.68, "centre's_neighbours": [{"atoms": "Si2–N5", "group": "NH(Si), which leaves", "length_ang": 1.814, "bond_order": 0.64, "charge": -1.19, "hydrogen_bonds_accepted": 0}, {"atoms": "Si2–C1", "group": "CH₃", "length_ang": 1.917, "bond_order": 0.73, "charge": -0.9, "angle_from_the_leaving_atom": 95}, {"atoms": "Si2–N3", "group": "NH₃", "length_ang": 2.001, "bond_order": 0.42, "charge": -0.75, "hydrogen_bonds_accepted": 0, "angle_from_the_leaving_atom": 92}, {"atoms": "Si2–N4", "group": "NH₃", "length_ang": 2.007, "bond_order": 0.42, "charge": -0.74, "hydrogen_bonds_accepted": 0, "angle_from_the_leaving_atom": 92}, {"atoms": "Si2–F7", "group": "F", "length_ang": 1.772, "bond_order": 0.43, "charge": -0.63, "hydrogen_bonds_accepted": 1, "angle_from_the_leaving_atom": 86}, {"atoms": "Si2–O10", "group": "OH", "length_ang": 1.791, "bond_order": 0.55, "charge": -0.89, "hydrogen_bonds_accepted": 1, "angle_from_the_leaving_atom": 172}]}, {"point": "saddle 9", "what": "Between the two ends of its descents, H19 moves from O9 to N5.", "unstable_mode_per_cm": "631i", "that_mode_mostly_changes": ["O9–H19", "N5–H19"], "free_energy_at_25_C_kJ_per_mol": {"ωB97M-V": 38.8, "PBE0-D3(BJ)": 37.6, "r²SCAN-D4": 27.6, "LC-ωPBE-D3(BJ)": 38.2, "ωB97M-V in C-PCM": 41.8}, "energy_without_thermal_terms_by_ωB97M-V_kJ_per_mol": -42.4, "centre": "Si2", "centre's_charge": 1.68, "centre's_neighbours": [{"atoms": "Si2–N5", "group": "NH₂(Si), which leaves", "length_ang": 1.951, "bond_order": 0.49, "charge": -1.01, "hydrogen_bonds_accepted": 0}, {"atoms": "Si2–C1", "group": "CH₃", "length_ang": 1.913, "bond_order": 0.74, "charge": -0.9, "angle_from_the_leaving_atom": 91}, {"atoms": "Si2–N3", "group": "NH₃", "length_ang": 1.964, "bond_order": 0.46, "charge": -0.77, "hydrogen_bonds_accepted": 0, "angle_from_the_leaving_atom": 90}, {"atoms": "Si2–N4", "group": "NH₃", "length_ang": 1.971, "bond_order": 0.46, "charge": -0.76, "hydrogen_bonds_accepted": 0, "angle_from_the_leaving_atom": 89}, {"atoms": "Si2–F7", "group": "F", "length_ang": 1.746, "bond_order": 0.46, "charge": -0.64, "hydrogen_bonds_accepted": 0, "angle_from_the_leaving_atom": 86}, {"atoms": "Si2–O10", "group": "OH", "length_ang": 1.766, "bond_order": 0.57, "charge": -0.9, "hydrogen_bonds_accepted": 1, "angle_from_the_leaving_atom": 174}], "other_changing_bonds": [{"atoms": "N5–H19", "length_ang": 1.195, "bond_order": 0.54}, {"atoms": "O9–H19", "length_ang": 1.347, "bond_order": 0.32}]}, {"point": "intermediate 8", "what": "an adduct", "molecules": "Si₂CH₁₅N₃OF⁺ + NH₃ + OH⁻ + H₂O", "free_energy_at_25_C_kJ_per_mol": {"ωB97M-V": 38.2, "PBE0-D3(BJ)": 39.2, "r²SCAN-D4": 31.2, "LC-ωPBE-D3(BJ)": 38.9, "ωB97M-V in C-PCM": 41.0}, "energy_without_thermal_terms_by_ωB97M-V_kJ_per_mol": -50.7, "centre": "Si2", "centre's_charge": 1.7, "centre's_neighbours": [{"atoms": "Si2–N5", "group": "NH₂(Si), which leaves", "length_ang": 2.019, "bond_order": 0.42, "charge": -0.95, "hydrogen_bonds_accepted": 0}, {"atoms": "Si2–C1", "group": "CH₃", "length_ang": 1.911, "bond_order": 0.74, "charge": -0.9, "angle_from_the_leaving_atom": 89}, {"atoms": "Si2–N3", "group": "NH₃", "length_ang": 1.97, "bond_order": 0.45, "charge": -0.76, "hydrogen_bonds_accepted": 0, "angle_from_the_leaving_atom": 87}, {"atoms": "Si2–N4", "group": "NH₃", "length_ang": 1.955, "bond_order": 0.47, "charge": -0.77, "hydrogen_bonds_accepted": 0, "angle_from_the_leaving_atom": 88}, {"atoms": "Si2–F7", "group": "F", "length_ang": 1.741, "bond_order": 0.46, "charge": -0.64, "hydrogen_bonds_accepted": 0, "angle_from_the_leaving_atom": 84}, {"atoms": "Si2–O10", "group": "OH", "length_ang": 1.738, "bond_order": 0.62, "charge": -0.96, "hydrogen_bonds_accepted": 0, "angle_from_the_leaving_atom": 175}], "imaginary_modes_counted_as_real_per_cm": ["25i"]}, {"point": "saddle 10", "what": "Between the two ends of its descents, Si2–N5 breaks.", "unstable_mode_per_cm": "92i", "that_mode_mostly_changes": ["Si2–N5"], "free_energy_at_25_C_kJ_per_mol": {"ωB97M-V": 55.3, "PBE0-D3(BJ)": 58.2, "r²SCAN-D4": 46.7, "LC-ωPBE-D3(BJ)": 62.0, "ωB97M-V in C-PCM": 58.5}, "energy_without_thermal_terms_by_ωB97M-V_kJ_per_mol": -25.7, "centre": "Si2", "centre's_charge": 1.76, "centre's_neighbours": [{"atoms": "Si2–N5", "group": "NH₂(Si), which leaves", "length_ang": 2.77, "bond_order": 0.11, "charge": -1.01, "hydrogen_bonds_accepted": 0}, {"atoms": "Si2–C1", "group": "CH₃", "length_ang": 1.888, "bond_order": 0.78, "charge": -0.9, "angle_from_the_leaving_atom": 76}, {"atoms": "Si2–N3", "group": "NH₃", "length_ang": 1.937, "bond_order": 0.48, "charge": -0.77, "hydrogen_bonds_accepted": 0, "angle_from_the_leaving_atom": 86}, {"atoms": "Si2–N4", "group": "NH₃", "length_ang": 1.939, "bond_order": 0.49, "charge": -0.79, "hydrogen_bonds_accepted": 0, "angle_from_the_leaving_atom": 88}, {"atoms": "Si2–F7", "group": "F", "length_ang": 1.672, "bond_order": 0.55, "charge": -0.6, "hydrogen_bonds_accepted": 0, "angle_from_the_leaving_atom": 72}, {"atoms": "Si2–O10", "group": "OH", "length_ang": 1.688, "bond_order": 0.69, "charge": -0.93, "hydrogen_bonds_accepted": 0, "angle_from_the_leaving_atom": 174}]}, "the products' complex"], "barrier_at_25_C_kJ_per_mol": {"ωB97M-V": 84.3, "PBE0-D3(BJ)": 81.8, "r²SCAN-D4": 81.8, "LC-ωPBE-D3(BJ)": 86.4, "ωB97M-V in C-PCM": 78.5}}, "net_reaction": {"about": "That bond's reaction with the neutral reagent, between separate molecules in the continuum with no explicit water, each at 1 mol/L but for water, which is pure. Against eight measured equilibria, ωB97M-V's net reactions are 28 kJ/mol (109%) too favourable for the four in which HF replaces a borate's OH, and 6 (47%) off on average for the rest. Against the NBS tables (Wagman et al., J. Phys. Chem. Ref. Data 11, Suppl. 2, 1982), ωB97M-V in SMD hydrates a lone HF 14 kJ/mol (43%) too weakly, and a water 4 kJ/mol (16%) too strongly, which by itself makes the side with HF too high.", "smiles": "C[Si](N)(N)N[SiH3] + F >> C[Si](N)(N)F + N[SiH3]", "free_energy_at_25_C_kJ_per_mol": {"ωB97M-V": -87.0, "PBE0-D3(BJ)": -81.7, "r²SCAN-D4": -90.6, "LC-ωPBE-D3(BJ)": -82.3, "CCSD(T)": -84.4, "ωB97M-V in C-PCM": -87.7}, "energy_without_thermal_terms_by_ωB97M-V_kJ_per_mol": -80.1}, "other_saddles_or_held_points": {"about": "These are the structures' own B3LYP-D4 energies, with no thermal terms, above the reactants' complex. None is on the paths above.", "list": [{"between": ["intermediate 2", "a side reaction's product"], "is_a_saddle": true, "energy_kJ_per_mol": 44.9, "changing_bonds_ang": ["Si–F 2.21", "Si–F 2.47"]}, {"between": ["intermediate 8", "an adduct"], "is_a_saddle": true, "energy_kJ_per_mol": 52.7, "changing_bonds_ang": ["N–H 1.28", "O–H 1.24"]}, {"between": ["the products' complex", "an adduct"], "is_a_saddle": true, "energy_kJ_per_mol": 53.5, "changing_bonds_ang": ["Si–N 2.54"]}, {"between": ["intermediate 1", "an adduct"], "is_a_saddle": true, "energy_kJ_per_mol": 56.1, "changing_bonds_ang": ["N–H 1.17", "O–H 1.38"]}, {"between": ["intermediate 3", "an adduct"], "is_a_saddle": true, "energy_kJ_per_mol": 62.7, "changing_bonds_ang": ["N–H 1.18", "O–H 1.37"]}]}, "starts_in_the_search": 9853, "series": ["Si–NHSiH₃, with NH₂ or CH₃ on the centre, in which what changes is the number of CH₃ groups on the centre", "Si(CH₃)(NH₂)₂–NHSiH₃ with each etchant"], "structures_ang": {"the separate cluster": ["C -0.803 -0.212 -2.099", "Si 0.226 -0.008 -0.558", "N 0.788 1.567 -0.137", "N 1.670 -0.920 -0.812", "N -0.777 -0.439 0.795", "Si -0.579 0.009 2.448", "H -1.707 0.415 -2.049", "H -0.234 0.074 -2.998", "H -1.126 -1.260 -2.221", "H 0.125 2.284 0.151", "H 1.556 1.983 -0.659", "H 1.611 -1.806 -1.311", "H 2.357 -0.991 -0.062", "H -1.529 -1.103 0.607", "H 0.823 -0.178 2.911", "H -0.931 1.430 2.718", "H -1.470 -0.845 3.276"], "the reactants' complex": ["C 1.036 -0.974 3.150", "Si 0.345 -0.783 1.430", "N 0.985 -1.935 0.284", "N -1.376 -1.059 1.344", "N 0.714 0.811 0.899", "Si 1.595 2.065 1.689", "F -0.304 1.476 -1.760", "N 0.300 -1.035 -2.389", "O -2.496 -1.790 -2.664", "O -2.498 0.275 -0.891", "O 0.408 3.962 -1.980", "H 0.570 -0.263 3.852", "H 2.126 -0.809 3.168", "H 0.843 -1.993 3.523", "H 0.650 -2.896 0.382", "H 2.005 -1.968 0.233", "H -1.923 -0.635 2.096", "H -1.668 -2.034 1.260", "H 0.362 1.068 -0.037", "H 1.619 3.249 0.794", "H 3.000 1.677 1.991", "H 0.983 2.466 2.985", "H 1.019 -1.215 -3.094", "H 0.583 -1.441 -1.458", "H 0.150 0.001 -2.254", "H -0.604 -1.452 -2.679", "H -2.603 -1.021 -2.042", "H -2.958 -1.528 -3.474", "H -2.125 -0.200 -0.100", "H -1.731 0.806 -1.226", "H 0.140 3.006 -1.885", "H 0.853 4.173 -1.147"], "saddle 1": ["C 1.240 0.975 2.341", "Si 0.580 0.569 0.632", "N 2.012 0.116 -0.232", "N -0.404 -0.937 1.073", "N -0.425 1.908 0.253", "Si -1.489 2.186 -1.082", "F -0.329 -0.040 -1.356", "N -3.027 -0.126 1.743", "O -0.119 -2.688 -1.666", "O 2.304 -2.689 -0.213", "O 0.986 0.282 -3.625", "H 1.826 1.909 2.324", "H 0.418 1.109 3.064", "H 1.895 0.174 2.720", "H 2.009 0.206 -1.246", "H 2.878 0.503 0.145", "H -1.403 -0.660 1.344", "H -0.483 -1.615 0.307", "H -0.423 2.641 0.962", "H -2.097 3.519 -0.778", "H -0.838 2.347 -2.404", "H -2.636 1.252 -1.199", "H -3.004 0.749 2.274", "H -3.544 0.071 0.882", "H -3.593 -0.784 2.283", "H 3.114 -2.896 -0.702", "H -0.229 -1.709 -1.685", "H 0.753 -2.812 -1.233", "H 0.465 0.177 -2.789", "H 2.267 -1.693 -0.184", "H 1.302 -0.611 -3.825", "H -0.004 -1.432 1.877"], "intermediate 1": ["C -2.511 2.138 -0.239", "Si -1.206 0.926 -0.834", "N -1.207 0.060 1.023", "N -1.686 -0.646 -1.467", "N 0.485 1.278 -0.592", "Si 1.561 1.947 -1.758", "F -1.095 1.563 -2.451", "N 2.988 -0.095 1.626", "O 1.064 -2.004 1.065", "O -0.737 -3.038 2.838", "O 0.665 -2.106 -1.682", "H -2.836 2.828 -1.032", "H -2.123 2.741 0.599", "H -3.401 1.603 0.133", "H -0.506 -0.692 1.106", "H -0.993 0.745 1.754", "H -0.200 -1.596 -1.658", "H -2.094 -0.626 -2.401", "H 0.926 1.003 0.282", "H 2.901 2.029 -1.111", "H 1.196 3.322 -2.193", "H 1.719 1.126 -2.988", "H 0.983 -2.077 0.086", "H -2.251 -1.258 -0.879", "H 3.701 -0.490 2.245", "H 2.624 0.736 2.098", "H 1.759 -1.303 1.245", "H 3.479 0.237 0.792", "H -2.115 -0.344 1.268", "H -0.093 -2.650 2.197", "H -1.427 -2.365 2.928", "H 0.430 -2.991 -2.000"], "saddle 2": ["C 0.205 -1.613 0.136", "Si 0.239 0.058 1.010", "N 0.105 1.516 0.006", "N -1.613 0.084 1.380", "N 0.711 0.135 2.697", "Si 2.310 0.184 3.326", "F 2.063 0.145 0.662", "N -1.775 -0.981 -2.718", "O 0.326 0.896 -2.650", "O -3.151 -0.095 -0.612", "O 2.943 0.123 -1.891", "H 0.530 -1.503 -0.911", "H 0.916 -2.304 0.618", "H -0.787 -2.090 0.135", "H 0.917 2.130 0.041", "H -0.733 2.082 0.139", "H -1.879 -0.718 1.957", "H -1.894 0.908 1.920", "H -0.036 0.153 3.389", "H 3.091 1.398 2.963", "H 3.148 -0.998 2.987", "H 2.185 0.199 4.814", "H -2.339 -0.993 -3.573", "H -0.969 -0.325 -2.830", "H -1.424 -1.926 -2.538", "H -2.366 -0.639 -1.880", "H 0.193 1.153 -1.677", "H 0.204 1.713 -3.156", "H -2.421 0.019 0.314", "H -3.502 0.790 -0.792", "H 2.107 0.393 -2.325", "H 2.692 0.105 -0.941"], "intermediate 2": ["C 2.841 1.222 -0.748", "Si 1.218 0.547 -0.052", "N 0.144 1.681 0.781", "N 1.801 -0.194 1.541", "N 0.656 -1.000 -0.657", "Si 0.078 -1.364 -2.232", "F 0.387 1.229 -1.656", "N -2.208 -1.776 1.113", "O -2.109 1.889 -2.186", "O -2.478 0.889 0.445", "O -0.130 -1.425 2.886", "H 2.765 2.305 -0.939", "H 3.072 0.743 -1.714", "H 3.697 1.055 -0.076", "H 0.357 1.864 1.761", "H -0.003 2.572 0.309", "H 2.524 -0.901 1.385", "H 2.237 0.500 2.153", "H 0.795 -1.801 -0.044", "H -0.010 -2.854 -2.315", "H -1.287 -0.863 -2.543", "H 0.973 -0.935 -3.340", "H -1.979 -2.404 0.337", "H -1.401 -1.736 1.795", "H -2.382 -0.801 0.753", "H -3.047 -2.127 1.586", "H -1.156 1.677 -2.009", "H -2.166 2.854 -2.134", "H -1.525 1.148 0.647", "H -2.573 1.175 -0.489", "H 0.641 -0.947 2.373", "H 0.268 -2.221 3.268"], "saddle 3": ["C 2.345 -0.095 0.488", "Si 0.717 -0.015 -0.460", "N 0.533 1.091 -1.822", "N -0.544 -1.176 -0.050", "N -0.067 1.279 0.779", "Si -1.620 2.057 0.545", "F 1.341 -1.244 -1.629", "N 0.067 0.121 3.119", "O -1.831 0.450 -3.157", "O -0.380 -1.946 -3.644", "O 0.251 -2.727 2.123", "H 2.415 -1.060 1.017", "H 2.473 0.704 1.233", "H 3.196 -0.050 -0.211", "H 0.536 2.091 -1.627", "H 1.140 0.911 -2.620", "H -0.744 -1.877 -0.761", "H -1.427 -0.831 0.321", "H 0.640 2.010 0.920", "H -2.042 2.732 1.801", "H -1.587 3.076 -0.534", "H -2.629 1.026 0.203", "H 0.180 -0.896 2.987", "H -0.029 0.686 1.983", "H -0.764 0.285 3.692", "H 0.879 0.473 3.631", "H -2.519 0.289 -2.493", "H -1.027 0.731 -2.629", "H 0.289 -1.771 -2.949", "H -0.984 -1.176 -3.563", "H 1.190 -2.936 2.007", "H 0.002 -2.211 1.300"], "intermediate 3": ["C 1.976 1.537 2.060", "Si 1.536 0.680 0.452", "N 1.111 -1.015 0.416", "N 1.244 1.665 -0.975", "N -0.575 1.062 0.891", "Si -1.353 0.496 2.387", "F 3.140 0.321 -0.036", "N -2.114 -2.603 -0.397", "O -0.095 0.406 -3.047", "O -2.263 0.015 -1.294", "O 0.891 -2.085 -2.216", "H 1.392 2.459 2.212", "H 3.044 1.802 2.081", "H 1.781 0.877 2.922", "H 0.277 -1.349 0.892", "H 1.886 -1.638 0.643", "H 0.607 2.456 -0.884", "H 2.104 2.004 -1.407", "H -0.660 2.083 0.848", "H -0.820 1.283 3.518", "H -2.821 0.673 2.295", "H -1.041 -0.940 2.556", "H -2.989 -3.133 -0.383", "H -1.742 -2.625 0.555", "H -1.458 -3.129 -0.979", "H -1.119 0.714 0.076", "H 0.429 0.877 -2.330", "H -0.060 0.978 -3.828", "H -2.218 -0.942 -1.005", "H -1.593 0.111 -2.004", "H 0.954 -1.718 -1.296", "H 0.551 -1.320 -2.722"], "saddle 4": ["C 0.637 2.004 2.462", "Si 0.370 1.033 0.892", "N 0.356 -0.703 0.981", "N -0.494 1.783 -0.419", "N -1.928 0.759 1.854", "Si -3.128 -0.272 1.081", "F 1.886 1.169 0.166", "N 2.403 -2.553 -1.762", "O -0.317 0.252 -2.820", "O 2.470 0.113 -2.426", "O -0.747 -2.071 -1.286", "H -0.071 2.845 2.536", "H 1.659 2.414 2.489", "H 0.500 1.369 3.351", "H -0.138 -1.132 1.761", "H 1.285 -1.122 0.920", "H -1.445 2.106 -0.260", "H 0.029 2.543 -0.859", "H -1.718 0.465 2.812", "H -2.690 -1.673 1.253", "H -4.479 -0.111 1.680", "H -3.199 0.093 -0.351", "H 1.400 -2.705 -1.614", "H 2.877 -2.794 -0.889", "H 2.715 -3.229 -2.462", "H -2.221 1.738 1.922", "H -0.485 0.772 -1.992", "H 0.666 0.196 -2.836", "H 2.379 0.557 -1.563", "H 2.509 -0.866 -2.193", "H -0.407 -1.624 -0.472", "H -0.673 -1.356 -1.956"], "the products' complex": ["C -0.638 2.349 1.124", "Si -1.814 0.892 1.018", "N -1.482 -0.416 -0.089", "N -0.730 -0.074 2.398", "N 1.957 -0.581 1.059", "Si 2.164 -2.260 0.683", "F -2.857 1.645 -0.181", "N 1.807 -1.528 -3.077", "O -1.429 2.192 -2.569", "O 0.686 0.582 -1.642", "O -3.074 0.825 2.137", "H 0.411 2.020 1.076", "H -0.804 3.087 0.326", "H -0.772 2.862 2.092", "H -2.136 -0.543 -0.859", "H -1.182 -1.325 0.257", "H -0.630 0.483 3.251", "H -1.150 -0.964 2.682", "H 2.681 -0.144 1.631", "H 3.287 -2.574 -0.245", "H 0.912 -2.750 0.056", "H 2.409 -2.983 1.955", "H 1.788 -1.393 -4.090", "H 1.314 -2.405 -2.891", "H 2.785 -1.685 -2.822", "H 1.071 -0.172 -2.174", "H -1.994 2.059 -1.784", "H -0.626 1.660 -2.365", "H -3.896 1.218 1.810", "H 1.739 0.031 0.267", "H -0.024 0.172 -1.084", "H 0.227 -0.278 2.049"], "saddle 5": ["C -2.092 0.654 -0.244", "Si -0.348 0.992 0.279", "N -0.531 2.474 1.381", "N 0.322 -0.080 1.475", "N 0.671 1.688 -0.912", "Si 0.892 1.371 -2.593", "F 1.715 3.585 1.139", "N 2.697 -2.034 -0.813", "O -1.708 -1.744 2.450", "O 0.081 -1.181 -1.169", "O -1.672 -3.043 0.024", "H -2.170 -0.109 -1.028", "H -2.684 0.325 0.625", "H -2.538 1.588 -0.624", "H -0.798 2.254 2.346", "H 0.435 3.011 1.380", "H -2.553 -2.971 -0.373", "H 0.906 -0.835 1.120", "H 3.087 -2.485 -1.644", "H -0.389 0.994 -3.237", "H 1.384 2.628 -3.220", "H 1.896 0.320 -2.901", "H -0.977 -1.115 2.189", "H 0.811 0.369 2.252", "H 2.836 -2.685 -0.037", "H 3.287 -1.220 -0.621", "H -1.336 -2.281 3.165", "H 1.010 -1.528 -1.047", "H -1.234 3.131 1.027", "H 1.275 2.420 -0.515", "H -1.759 -2.627 0.917", "H -0.514 -1.864 -0.791"], "intermediate 4": ["C -2.597 0.482 -0.029", "Si -0.755 0.420 0.319", "N -0.796 2.096 1.374", "N -0.201 -0.420 1.726", "N 0.295 1.198 -0.837", "Si 0.486 0.931 -2.521", "F 1.826 2.733 1.236", "N 1.959 -1.950 -0.511", "O 3.231 0.637 0.804", "O -0.537 -1.214 -0.705", "O -2.148 -3.267 0.025", "H -2.982 -0.422 -0.522", "H -3.156 0.621 0.911", "H -2.828 1.344 -0.678", "H -1.308 2.835 0.885", "H -1.229 1.999 2.297", "H -2.995 -3.258 -0.449", "H 0.192 -1.354 1.676", "H 2.453 -1.145 -0.108", "H 1.385 -0.198 -2.890", "H -0.819 0.667 -3.182", "H 1.075 2.158 -3.124", "H 2.699 1.474 0.988", "H 0.101 0.059 2.568", "H 2.404 -2.165 -1.405", "H 2.125 -2.748 0.106", "H 4.118 0.818 1.145", "H 0.456 -1.570 -0.655", "H 0.190 2.433 1.492", "H 0.890 1.930 -0.438", "H -2.392 -3.163 0.959", "H -1.140 -1.962 -0.455"], "saddle 6": ["C -2.595 0.488 -0.022", "Si -0.748 0.397 0.311", "N -0.785 2.103 1.368", "N -0.202 -0.407 1.744", "N 0.304 1.199 -0.834", "Si 0.487 0.943 -2.518", "F 1.870 2.702 1.204", "N 1.909 -1.877 -0.514", "O 3.178 0.518 0.963", "O -0.518 -1.194 -0.678", "O -2.095 -3.298 0.091", "H -3.008 -0.448 -0.426", "H -3.145 0.731 0.902", "H -2.808 1.288 -0.750", "H -1.289 2.840 0.868", "H -1.223 2.019 2.289", "H -2.801 -3.501 -0.543", "H 0.170 -1.351 1.726", "H 2.404 -1.086 -0.078", "H 1.387 -0.182 -2.902", "H -0.820 0.680 -3.177", "H 1.072 2.173 -3.120", "H 2.680 1.392 1.058", "H 0.063 0.079 2.595", "H 2.341 -2.055 -1.423", "H 2.068 -2.703 0.068", "H 4.110 0.763 0.877", "H 0.563 -1.552 -0.627", "H 0.200 2.432 1.487", "H 0.900 1.926 -0.428", "H -2.563 -3.073 0.911", "H -1.108 -1.945 -0.422"], "intermediate 5": ["C -2.376 0.956 -2.303", "Si -0.774 0.328 -1.532", "N -1.534 1.059 0.326", "N -0.706 -1.229 -0.712", "N 0.539 1.460 -1.280", "Si 1.996 1.512 -2.194", "F 0.434 0.958 2.379", "N 1.608 -0.937 0.971", "O 1.312 -2.872 3.144", "O -0.025 -0.366 -2.968", "O -0.402 -0.887 3.939", "H -2.396 0.832 -3.397", "H -3.240 0.410 -1.889", "H -2.531 2.025 -2.080", "H -1.793 2.045 0.245", "H -2.385 0.569 0.615", "H -0.287 -0.593 4.855", "H -1.354 -1.424 0.049", "H 1.272 -0.100 1.526", "H 2.830 2.603 -1.612", "H 2.812 0.268 -2.126", "H 1.807 1.832 -3.634", "H 0.781 -3.647 2.908", "H -0.659 -2.041 -1.325", "H 0.857 -1.141 0.257", "H 2.503 -0.749 0.513", "H 0.662 -2.212 3.497", "H 1.693 -1.739 1.619", "H -0.855 0.992 1.108", "H 0.516 2.091 -0.482", "H -0.088 -0.119 3.368", "H -0.217 0.115 -3.783"], "saddle 7": ["C -2.209 0.653 -1.883", "Si -0.498 0.133 -1.307", "N -0.894 1.159 0.476", "N -0.335 -1.313 -0.230", "N 0.895 1.169 -1.461", "Si 2.191 0.937 -2.575", "F 1.207 1.089 2.346", "N 1.969 -1.179 0.972", "O -2.166 -1.169 2.191", "O -0.035 -0.857 -2.684", "O -0.170 -0.383 3.877", "H -2.384 0.423 -2.945", "H -2.978 0.122 -1.295", "H -2.374 1.732 -1.731", "H -1.094 2.143 0.280", "H -1.719 0.790 0.955", "H -0.476 0.153 4.624", "H -1.003 -1.360 0.552", "H 1.867 -0.312 1.538", "H 2.928 -0.343 -2.396", "H 1.787 1.021 -4.003", "H 3.165 2.037 -2.328", "H -1.473 -0.913 2.853", "H -0.403 -2.188 -0.752", "H 0.824 -1.300 0.338", "H 2.759 -1.076 0.332", "H -2.541 -1.997 2.524", "H 2.166 -1.964 1.597", "H -0.113 1.141 1.163", "H 1.038 1.924 -0.793", "H 0.389 0.239 3.306", "H -0.320 -0.509 -3.539"], "intermediate 6": ["C -1.329 -0.614 0.201", "Si 0.496 -0.433 -0.218", "N 0.486 -2.415 -0.745", "N 0.463 1.492 0.198", "N 1.739 -0.768 0.948", "Si 2.591 0.128 2.157", "F -0.935 0.236 -3.423", "N -0.544 1.988 2.926", "O -1.359 -2.317 -3.139", "O 1.007 -0.095 -1.768", "O -1.594 2.251 -1.908", "H -1.774 0.290 0.640", "H -1.464 -1.441 0.917", "H -1.904 -0.871 -0.702", "H 1.399 -2.738 -1.077", "H 0.189 -3.058 -0.005", "H 0.142 1.726 1.166", "H -0.222 1.908 -0.453", "H 2.008 -1.751 0.985", "H 2.887 1.507 1.698", "H 3.869 -0.578 2.430", "H 1.860 0.240 3.448", "H -1.260 -1.332 -3.268", "H 1.350 1.972 0.028", "H -1.424 2.507 2.920", "H -0.740 1.085 3.365", "H -2.284 -2.445 -2.882", "H 0.085 2.487 3.559", "H -0.171 -2.530 -1.534", "H 0.288 0.044 -2.450", "H -2.452 2.049 -1.508", "H -1.402 1.476 -2.507"], "saddle 8": ["C -1.567 0.472 -0.145", "Si 0.306 0.227 -0.323", "N 0.341 1.902 -1.471", "N 0.300 -1.162 1.078", "N 0.517 -0.879 -1.672", "Si 1.969 -1.538 -2.298", "F 0.318 1.709 1.536", "N -1.651 -3.224 0.208", "O -0.721 0.538 3.584", "O 1.961 0.518 -0.014", "O 0.068 4.127 0.687", "H -2.061 0.098 -1.060", "H -1.997 -0.071 0.709", "H -1.839 1.532 -0.036", "H 1.213 1.958 -2.001", "H -0.425 1.918 -2.149", "H 1.215 -1.608 1.169", "H -0.389 -1.909 0.838", "H -0.339 -1.213 -2.111", "H 2.897 -0.514 -2.855", "H 2.757 -2.304 -1.291", "H 1.619 -2.474 -3.401", "H -0.086 0.607 4.312", "H 0.049 -0.795 2.003", "H -2.234 -2.777 -0.503", "H -1.191 -4.015 -0.249", "H -0.314 1.058 2.836", "H -2.289 -3.620 0.902", "H 0.266 2.764 -0.915", "H 2.048 1.076 0.773", "H -0.863 4.380 0.765", "H 0.124 3.216 1.092"], "intermediate 7": ["C 1.216 -1.618 1.620", "Si 0.196 -0.931 0.149", "N 0.925 -2.282 -1.134", "N -0.533 0.592 1.234", "N -1.263 -1.956 0.481", "Si -2.728 -1.995 -0.388", "F -0.730 -0.274 -1.212", "N -0.846 2.699 -1.778", "O 0.428 3.902 0.416", "O 1.520 0.159 -0.370", "O 2.442 2.070 1.223", "H 2.192 -1.123 1.739", "H 1.406 -2.699 1.504", "H 0.667 -1.498 2.570", "H 0.595 -2.113 -2.088", "H 0.629 -3.228 -0.882", "H -0.787 1.403 0.665", "H -1.373 0.299 1.738", "H -1.197 -2.587 1.277", "H -3.480 -0.704 -0.405", "H -3.634 -2.996 0.254", "H -2.601 -2.405 -1.818", "H -0.012 3.456 -0.361", "H 0.137 0.928 1.931", "H -1.811 3.015 -1.894", "H -0.872 1.677 -1.706", "H 1.145 3.291 0.690", "H -0.361 2.924 -2.650", "H 1.947 -2.274 -1.167", "H 1.300 0.639 -1.181", "H 2.151 1.320 0.625", "H 3.331 2.308 0.920"], "saddle 9": ["C 0.729 -0.526 1.600", "Si 0.856 -0.166 -0.275", "N 1.465 -1.993 -0.662", "N 0.215 1.688 -0.085", "N -0.990 -0.737 -0.553", "Si -1.819 -0.325 -2.057", "F 0.889 0.104 -1.999", "N -2.607 1.858 0.876", "O -1.033 -3.271 -0.385", "O 2.529 0.391 -0.189", "O 3.033 2.297 1.648", "H 1.712 -0.487 2.095", "H 0.309 -1.529 1.785", "H 0.071 0.193 2.118", "H 2.218 -2.265 -0.025", "H 1.834 -2.086 -1.612", "H 0.277 2.206 -0.965", "H -0.770 1.763 0.250", "H -1.051 -1.925 -0.440", "H -1.693 1.106 -2.413", "H -3.266 -0.614 -1.864", "H -1.317 -1.183 -3.151", "H -1.544 -0.402 0.241", "H 0.800 2.191 0.589", "H -2.935 1.116 1.501", "H -3.311 1.944 0.139", "H -1.254 -3.522 0.523", "H -2.652 2.725 1.417", "H 0.688 -2.679 -0.551", "H 2.877 0.673 -1.046", "H 2.888 1.569 0.985", "H 2.852 1.885 2.505"], "intermediate 8": ["C 1.460 0.157 1.258", "Si 0.553 1.116 -0.124", "N 1.696 0.361 -1.540", "N -0.771 1.851 1.113", "N -0.664 -0.473 -0.393", "Si -1.687 -0.551 -1.851", "F -0.392 1.831 -1.400", "N 1.342 -2.576 -2.000", "O -2.242 -0.396 1.826", "O 1.543 2.542 -0.026", "O -1.310 -0.251 4.248", "H 1.943 -0.759 0.879", "H 0.768 -0.158 2.056", "H 2.244 0.773 1.726", "H 2.678 0.510 -1.296", "H 1.548 0.828 -2.439", "H -1.316 2.604 0.688", "H -1.444 1.122 1.462", "H -0.083 -1.315 -0.335", "H -2.784 0.427 -1.715", "H -2.267 -1.917 -1.915", "H -0.889 -0.325 -3.071", "H -1.310 -0.530 0.456", "H -0.304 2.252 1.930", "H 0.897 -3.209 -1.331", "H 2.306 -2.903 -2.101", "H -3.205 -0.383 1.732", "H 0.888 -2.745 -2.901", "H 1.579 -0.663 -1.702", "H 1.278 3.231 -0.651", "H -0.358 -0.136 4.110", "H -1.699 -0.316 3.307"], "saddle 10": ["C 1.413 0.025 1.284", "Si 0.902 1.348 0.037", "N 1.865 0.493 -1.411", "N -0.295 2.171 1.321", "N -0.991 -0.646 -0.297", "Si -1.830 -0.568 -1.806", "F -0.186 1.862 -1.122", "N 1.377 -2.339 -2.058", "O -2.325 0.523 2.016", "O 2.045 2.590 0.052", "O -1.922 -1.826 3.022", "H 2.232 0.443 1.896", "H 1.786 -0.895 0.812", "H 0.598 -0.253 1.967", "H 2.862 0.436 -1.179", "H 1.803 1.020 -2.287", "H -0.658 3.073 0.998", "H -1.143 1.556 1.552", "H -0.509 -1.514 -0.068", "H -2.802 0.549 -1.735", "H -2.589 -1.812 -2.129", "H -0.902 -0.344 -2.942", "H -1.532 -0.323 0.526", "H 0.173 2.347 2.215", "H 2.301 -2.757 -2.191", "H 0.864 -2.492 -2.930", "H -3.243 0.727 1.787", "H 0.908 -2.903 -1.345", "H 1.569 -0.492 -1.619", "H 1.949 3.269 0.734", "H -1.604 -2.361 2.281", "H -2.114 -0.906 2.615"]}, "run_times": ["search by a learned potential (OrbMol-v2) plus a model of solvation (32 atoms): 1,039 s on 32 vCPUs (Intel Xeon).", "convergence of saddles, with the descents to their ends, by B3LYP-D4 in C-PCM water, in PySCF, 15 runs (32 atoms): 238 to 1,348 s each on 8 vCPUs (AMD EPYC, Intel Xeon).", "relaxation of the lowest candidates by B3LYP-D4 in C-PCM water, in PySCF, 13 runs (32 atoms): 66 to 766 s each on 8 vCPUs (AMD EPYC, Intel Xeon).", "vibrations by B3LYP-D4 in C-PCM water, in PySCF, 20 runs (32 atoms): 539 to 1,316 s each on 32 vCPUs (AMD EPYC, Intel Xeon).", "def2-TZVPD single points in PySCF, in four functionals in SMD water, and in ωB97M-V also in C-PCM and a vacuum, 29 runs (2 to 32 atoms): 11 to 1,577 s each on 4 vCPUs (AMD EPYC, Intel Xeon).", "search by a learned potential (OrbMol-v2) plus a model of solvation, 3 runs (12 to 17 atoms): 130 to 397 s each on 16 vCPUs (AMD EPYC).", "relaxation of the lowest candidates by B3LYP-D4 in C-PCM water, in PySCF, 5 runs (2 to 17 atoms): 12 to 327 s each on 4 vCPUs (AMD EPYC).", "vibrations by B3LYP-D4 in C-PCM water, in PySCF (17 atoms): 150 s on 16 vCPUs (AMD EPYC).", "vibrations by B3LYP-D4 in C-PCM water, in PySCF, 4 runs (2 to 15 atoms): 7 to 250 s each on 4 vCPUs (AMD EPYC).", "search by a learned potential (OrbMol-v2) plus a model of solvation, 2 runs (2 to 7 atoms): 11 to 22 s each on 4 vCPUs (AMD EPYC)."]}